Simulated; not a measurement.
{"formula": "Ba3Sn2O7", "space_group": "I4/mmm", "property": "point defect", "of": {"defect": "F on O's site", "site": ["O", "4e", 0, 0, 0.3084]}, "method": {"name": "HSE06 supercell at one k-point, with the atoms held where r²SCAN left them after a search in PBEsol, and corrected for its size", "program": "VASP 6.6.1, with our DFT code for the band gap and the permittivities, and pydefect 0.10.1 for the correction"}, "notes": ["Charges from +1 to −1 were calculated, in a supercell of 108 atoms whose images lie 12.4 Å apart. There, at one mean-value k-point, away from Γ, VASP relaxed nine defect structures with PBEsol, and then, with r²SCAN, the best at each charge that the defect held. A relaxation stops, often at its first step in the second functional, once it is predicted to gain under 4 meV more in the first or 8 meV in the second, and that gain is counted. One that runs out of steps may have up to 50 meV left. The size correction (after Kumagai and Oba) uses a static permittivity of 14.0 to 18.8 by axis. Of three sites it is on the one that is lowest at a charge of +1, by 0.25 and 0.45 eV in PBEsol. Its other charges were started only there, and on another site its levels may differ.", "Only the nearest neighbours are listed, so longer bonds may be left out.", "The remaining notes are on the crystal's structure and ground state.", "The gap in r²SCAN is typically 20 to 30% too narrow, by our tests."], "caution": "Some of these results are doubtful; see the notes after them.", "values": {"host_band_gap_eV": 3.54, "stable_charges": [1, 0], "transition_levels": [{"charges": "+1/0", "above_valence_band_eV": 3.52, "below_conduction_band_eV": 0.02, "kind": "shallow donor"}]}, "structure": {"cell": {"a": 4.148, "c": 21.564}, "sites": [["Ba", "2a", 0, 0, 0], ["Ba", "4e", 0, 0, 0.1853], ["Sn", "4e", 0, 0, 0.4038], ["O", "2b", 0, 0, 0.5], ["O", "4e", 0, 0, 0.3084], ["O", "8g", 0, 0.5, 0.0952]], "relaxed_in": "r²SCAN", "starting_structure": "a calculated one from the Open Quantum Materials Database"}, "ground_state": {"method": "r²SCAN", "program": "our DFT code", "energy_above_hull_meV_per_atom": 0, "magnetic_order": "none"}, "notes_on_the_results": {"notes": ["VASP then ran HSE06 on two of the defect's structures and on the perfect cell, with the atoms held. Those are the states that were stable in r²SCAN or might become so, and the hybrid hasn't tested any other charge. The valence-band top is the perfect cell's highest level, moved by r²SCAN's step from its k-point to the true top, and the gap of 3.5 eV is HSE06's by our DFT code. These values leave out spin–orbit coupling, which hardly changes the ground state's gap.", "As the Fermi level rises through the gap, the defect's charge goes from +1 to 0. (+1/0) is shallow: no deeper state of its electron was found, and a hydrogen-like model with a calculated band mass of 0.37 free-electron masses binds it by roughly 0.017 eV. No negative state was found to be stable in the gap.", "Counting from the valence-band top, the study from r²SCAN's energies, in the same gap, has (+1/0) shallow, about 0.017 eV from the conduction-band bottom by a hydrogen-like model.", "At a charge of +1, it has 1 Sn at 2.23 Å and 5 Ba at 2.69 to 3.01 Å, where O had 1 Sn at 2.06 Å and 5 Ba at 2.65 to 2.94 Å.", "In HSE06 some of the charge is in a band at a charge of 0, so that state is left out.", "At a charge of −1 the extra electrons spread widely from each of the search's usual starting structures that settled in PBEsol, whose conduction band lies too low. So two distorted starting structures were relaxed again at a k-point where that band lies 0.77 eV higher. None gave a settled structure with those electrons localised in the gap. A DX centre isn't ruled out.", "These further numbers aren't settled. A state at a charge of 0 isn't counted, since some of the charge is in a band. If it is counted, then by HSE06's own states, at +1 and 0, (+1/0) lies 0.14 eV inside the conduction band. The energy of so spread an electron depends on the cell. At its one k-point, the perfect crystal's lowest empty level lies 0.39 eV above the conduction-band bottom, and the electron gains up to 0.08 eV by exchange with itself.", "A shallow level's depth isn't the hybrid's own, since the model takes its mass and permittivity from the study in r²SCAN. HSE06 often makes so wide a gap too narrow, by a few tenths of an eV or, in the widest, by over 2 eV, so levels may lie further from one edge or both than is given, and one just inside the true gap may be missed."], "on_the_method": {"known_error": "Twenty donors' levels were 0.13 eV from measured ones on average, but the eight deeper than 0.1 eV were 0.3 off and the worst 1.2."}}, "run_times": {"this_property": ["Our DFT code, r²SCAN single point (12 atoms, 64 k-points): 6 s on 4 vCPUs (Intel Xeon 6975P-C).", "Our DFT code, HSE06 single point with band energies (12 atoms, 64 k-points, bands at 1 k-point): 16 min on 16 vCPUs (Intel Xeon).", "Our DFT code, r²SCAN single point with band energies (12 atoms, 147 k-points, bands at 4 k-points): 6 s on 4 vCPUs (AMD EPYC).", "Our DFT code, r²SCAN DFPT Γ-point phonons, permittivity and Born charges with their ground state (12 atoms, 100 k-points, further k-points of its own for the field's response): 27 s on 16 vCPUs (AMD EPYC).", "pydefect, finite-size charge corrections, 10 runs: 2 to 3 s each on 4 vCPUs, summing to 21 s.", "Its runs, timed or not, include those on the perfect crystal, and the semilocal search for the defect's structures."]}}